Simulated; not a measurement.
{"formula": "La2Co14B", "space_group": "P4_2/mnm", "property": "Bader charges", "method": {"name": "r²SCAN, with Bader's analysis of the density", "program": "our DFT code", "known_error": "In our tests on over 100 crystals, our DFT code's and VASP's mean charges of an element differed by 0.01 e in the median, and by about 0.3 e at most, in perchlorates, where our DFT code's match a calculation with all the electrons."}, "notes": ["Sites are numbered by element in the order of the structure's list, and are given only where an element's atoms differ by 0.05 e or more.", "A Bader charge is not an oxidation state: in a salt it's usually smaller, and in an alloy it also counts how the atoms share the space.", "Our own script averages the atoms' charges, and gives any maximum of the density on a bond between two like atoms of a non-metal or metalloid to those atoms.", "Electrons between the atoms, as in an electride, count as an atom's unless the density has a maximum there.", "The remaining notes are on the crystal's structure and ground state.", "r²SCAN puts the magnetic metals Cr, Fe and Co too low in energy beside many of their compounds, so one that has been made can seem unstable, most of all where that element is among its competing phases.", "r²SCAN can give a metal moments that are too large, or that the real one lacks, and can choose the wrong order."], "structure": {"cell": {"a": 8.628, "c": 11.929}, "sites": [["La", "4f", 0.1394, 0.1394, 0], ["La", "4g", 0.2658, 0.7342, 0], ["Co", "4c", 0, 0.5, 0], ["Co", "4e", 0, 0, 0.3876], ["Co", "8j", 0.1838, 0.1838, 0.2524], ["Co", "8j", 0.3996, 0.3996, 0.2847], ["Co", "16k", 0.0319, 0.6412, 0.1824], ["Co", "16k", 0.0665, 0.7205, 0.3768], ["B", "4f", 0.3738, 0.3738, 0]], "relaxed_in": "r²SCAN", "starting_structure": "a calculated one from the Materials Project"}, "values": {"mean_charges_e": {"La": 1.36, "Co": -0.15, "B": -0.61}, "charges_of_unlike_sites_e": {"Co1": -0.25, "Co2": -0.02, "Co3": 0.0, "Co4": -0.3, "Co5": -0.21, "Co6": -0.1}, "mean_basin_volumes_Å3": {"La": 20.1, "Co": 12.4, "B": 8.8}}, "ground_state": {"method": "r²SCAN", "program": "our DFT code", "energy_above_hull_meV_per_atom": 31, "magnetic_order": "ferromagnetic"}, "run_times": {"this_property": ["Our DFT code, r²SCAN single point with Bader charges (68 atoms, 96 k-points, spin-polarised): 10 min on 16 vCPUs (AMD EPYC)."]}}